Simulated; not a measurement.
{"formula": "Ba2AlNbO6", "space_group": "Fm-3m", "property": "point defect", "of": {"defect": "O vacancy"}, "method": {"name": "HSE06 supercell at one k-point, with the atoms held where r²SCAN left them after a search in PBEsol, and corrected for its size", "program": "VASP 6.6.1, with our DFT code for the band gap and the permittivities, and pydefect 0.10.1 for the correction", "known_error": "Seven anion vacancies' levels were 0.5 eV from measured ones on average."}, "notes": ["Charges from +2 to −2 were calculated, in a supercell of 60 atoms whose images lie 9.8 Å apart. There, at one mean-value k-point, away from Γ, VASP relaxed twelve defect structures with PBEsol, and then, with r²SCAN, the best at each charge that the defect held. A relaxation stops, often at its first step in the second functional, once it is predicted to gain under 4 meV more in the first or 8 meV in the second, and that gain is counted. One that runs out of steps may have up to 50 meV left. The size correction (after Kumagai and Oba) uses a static permittivity of 28.", "Each charge's spin was chosen at a k-point that splits degenerate levels, and in PBEsol unless another came close there, so a higher one may be the true one.", "The remaining notes are on the crystal's structure and ground state.", "In a wide-gap oxide of Ti, V, Nb, Ta, Mo or W, the gap in r²SCAN is typically 0 to 15% below the measured edge of absorption, by our tests."], "caution": "Some of these results are doubtful; see the notes after them.", "values": {"host_band_gap_eV": 4.49, "stable_charges": [2, 1, 0, -1], "transition_levels": [{"charges": "+2/+1", "above_valence_band_eV": 3.23, "below_conduction_band_eV": 1.26}, {"charges": "+1/0", "above_valence_band_eV": 3.71, "below_conduction_band_eV": 0.77}, {"charges": "0/-1", "above_valence_band_eV": 4.28, "below_conduction_band_eV": 0.2}]}, "structure": {"cell": {"a": 7.976}, "sites": [["Ba", "8c", 0.25, 0.25, 0.25], ["Al", "4a", 0, 0, 0], ["Nb", "4b", 0.5, 0.5, 0.5], ["O", "24e", 0.2476, 0, 0]], "relaxed_in": "r²SCAN", "starting_structure": "a calculated one from the Alexandria database"}, "ground_state": {"method": "r²SCAN", "program": "our DFT code", "energy_above_hull_meV_per_atom": 10, "magnetic_order": "none"}, "notes_on_the_results": {"notes": ["VASP then ran HSE06 on four of the defect's structures and on the perfect cell, with the atoms held. Those are the states that were stable in r²SCAN or might become so, and the hybrid hasn't tested any other charge. The valence-band top is the perfect cell's highest level, moved by r²SCAN's step from its k-point to the true top, and the gap of 4.5 eV is HSE06's by our DFT code.", "As the Fermi level rises through the gap, the defect's charge goes from +2 to +1, then 0, then −1. (+2/+1) lies 3.23 eV above the valence-band top and 1.26 eV below the conduction-band bottom. (+1/0) lies 3.71 eV above the valence-band top and 0.77 eV below the conduction-band bottom. (0/−1) lies 4.28 eV above the valence-band top and 0.20 eV below the conduction-band bottom.", "Counting from the valence-band top, the study from r²SCAN's energies, in the same gap, has (+2/+1) at 3.22 eV; (+1/0) at 3.89 eV; (0/−1) at 4.23 eV.", "At a charge of +2, its nearest Al (at first 1.97 Å away) moves about 0.25 Å outwards, and its nearest Nb (at first 2.01 Å away) moves about 0.25 Å outwards. At a charge of +1, with one unpaired electron and 50% of the atoms' spin on one Nb, its nearest Al (at first 1.97 Å away) moves about 0.2 Å outwards, and its nearest Nb (at first 2.01 Å away) moves about 0.15 Å outwards. At a charge of 0, with two unpaired electrons and 73% of the atoms' spin on one Nb, its nearest Al (at first 1.97 Å away) moves about 0.2 Å outwards, and its nearest Nb (at first 2.01 Å away) moves about 0.05 Å outwards. At a charge of −1, with one unpaired electron and 76% of the atoms' spin on one Nb, its nearest Al (at first 1.97 Å away) moves about 0.1 Å outwards, and its nearest Nb (at first 2.01 Å away) moves by under 0.05 Å on average.", "In the study in r²SCAN, the last electron at a charge of −1 is bound hardly more deeply, if at all, than one that traps itself in the perfect crystal, which gains 0.45 eV with its self-interaction avoided. So it may belong or pass to the host, and that charge may not be stable. In such a compound of Nb, HSE06's gap may be too wide as well as too narrow, and the levels' depths err with it."]}, "run_times": {"this_property": ["Our DFT code, r²SCAN single point (10 atoms, 4×4×4 k-mesh): 4 s on 4 vCPUs (AMD EPYC).", "Our DFT code, HSE06 single point (10 atoms, 4×4×4 k-mesh): 10 s on 16 vCPUs (AMD EPYC).", "Our DFT code, r²SCAN single point with band energies (10 atoms, 5×5×5 k-mesh, bands at 4 k-points): 6 s on 4 vCPUs (AMD EPYC).", "Our DFT code, r²SCAN DFPT Γ-point phonons, permittivity and Born charges with their ground state (10 atoms, 4×4×4 k-mesh, further k-points of its own for the field's response): 22 s on 4 vCPUs (AMD EPYC).", "pydefect, finite-size charge corrections, 14 runs: 1 to 3 s each on 4 vCPUs, summing to 30 s.", "Its runs, timed or not, include those on the perfect crystal, and the semilocal search for the defect's structures."]}}